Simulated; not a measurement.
{"film": "amorphous In–Zn oxide (In:Zn = 1:3)", "defect": "one added H", "method": "Plane-wave PAW DFT in VASP 6.6.1, with the potentials In_d, Ga_d_GW, Zn, O and H, at 450 eV, in a periodic amorphous cell of about 72 metal atoms, made self-consistent at the one k-point (¼, ¼, ¼). Each run begins with a rough one in PBEsol, which in a charged cell gives a BRMIX warning, as it starts from neutral atoms. Every run is a single point at a structure that r²SCAN relaxed in our DFT code, in a cell that a learned potential had quenched. A defect's structure is a minimum from a search about one site. It needn't be the lowest there, nor its charge the stable one. The cell has one defect for about 100 O, and a uniform background cancels any charge. Its O are matched to the perfect film's by the least movement, which also names any vacant site, and a distance from the defect is from the nearest of that site and its H. r²SCAN and LAK are meta-GGAs, and HSE06 is a screened hybrid. A quadrupole coupling, as NMR sees it, is C_Q = eQV_zz/h, where V_zz is the largest principal value in size of the electric field gradient at the nucleus, with the atoms at rest and no spin. η is that tensor's asymmetry, from 0 to 1, and near 1 the sign of C_Q means little. Q is 2.85783 for ²H, −25.58 for ¹⁷O, 772 for ¹¹⁵In, 107 for ⁷¹Ga and 122 for ⁶⁷Zn, in mb (Pyykkö, Mol. Phys. 116, 1328, 2018), the last good to 8%. The cores are frozen, so their polarisation is left out. The atoms described are any H, any hydroxyl's O, the nearest metal to any H on metal and, where electrons are trapped, the nearby metal or pair of metals whose spheres gain most s electrons in r²SCAN. Beside an H, those must also match the metals that hold the electrons in our DFT code. If that leaves no O or no metal, the most changed one is added, which is that within 4 Å whose 1s level the defect moves most, up or down. In, Ga and Zn count as bonded to O within 2.65, 2.35 and 2.5 Å, and to H within 2.45, 2.2 and 2.25, and H to O within 1.3.", "film's_making": "The film is modelled by 7 cubic, periodic and stoichiometric cells of 153 atoms, with no surface and no hydrogen of their own. A learned potential cooled each from a melt, at 30 K/ps from 1,900 to 700 K, at no pressure. Most compositions were cooled more slowly, but those like this one then tend to crystallise. 3 more of this film's cells were dropped for beginning to crystallise. r²SCAN relaxed the cells to zero pressure, though a cube keeps a shear stress of about 1 GPa, and aged them: it put a vacancy (neutral, and +2) or a proton at each O, or a hydride beside each metal atom, relaxed, undid that and relaxed again, and kept any form that was over 0.04 eV lower with no O–O or metal–metal bond. A wider search can still find lower ones. A sputtered or ALD film isn't made so, and its structure may differ.", "known_errors": "Against PySCF's r²SCAN with all electrons in 11 small molecules, the gradients at In, Ga and Zn were on average 10 to 12% too small with the usual potentials, and 2 to 4% with semicore ones, which free the next s and p shells. With either they were about 4% too small at O, and 3% too large at H. In four cells of amorphous InGaZnO₄, semicore potentials raised In's by 10%, Ga's by 9% and Zn's by 4%. No value here is corrected for that. In five defects' cells with the usual potentials, a cutoff of 600 eV or four k-points moved an element's in r²SCAN by under 1% on average. No larger cell was tried, and no second code has repeated a film.", "lab_check": "Against seven measured couplings of Zn, Ga and O in crystalline oxides and hydroxides, r²SCAN's median miss was 20%, which misses our bar of 15%, LAK's 20% and HSE06's 18%. r²SCAN's were 20 to 26% too small at three Ga, 43% at the one Zn, and up to 17% too large at three O. With semicore potentials, which we tried afterwards, its median miss was 18%. We found none at In or H, or in a film.", "series": "Quadrupole couplings: added H atoms in amorphous In–Zn oxide (In:Zn = 1:3)", "cell": {"name": "cell 1, site 94, from a later search", "atoms_with_no_defect": "In18 Zn54 O81", "side_Å": 12.35, "film's_density_g/cm³": 6.03}, "charge": "+1", "hydrogen_is": "a hydroxyl", "atoms_within_4_Å_of_the_defect_or_described_below,_by_their_numbers_in_this_cell,_xyz_in_Å": "H 153: 0.00 0.00 0.00; O 130: 0.46 -0.28 -0.84; O 127: -1.30 0.82 0.63; Zn 31: -0.94 -1.58 -1.45; Zn 20: -1.75 1.24 -1.25; O 147: -0.41 -2.11 1.72; In 5: -0.14 2.31 1.50; In 7: 2.41 -1.04 -1.10; O 123: 1.47 1.09 2.27; O 82: -2.63 -0.61 -1.21; In 11: 1.26 1.80 -2.05; In 4: 0.99 -0.98 2.70; Zn 68: -2.97 -0.12 0.83; O 122: 2.59 -1.29 1.11; O 84: 0.77 2.99 -0.33; O 146: -0.72 1.58 -2.83; O 136: 3.00 1.55 -0.64; Zn 66: 3.19 0.81 1.22; O 72: -0.73 -3.46 -0.91; O 94: 2.18 0.14 -2.93; O 114: -0.42 -1.50 -3.39; Zn 38: 0.09 -3.77 0.83", "about_this_form": ["The film doesn't go back once this defect is undone, so its changes include a lasting rearrangement."], "nuclei": [{"nucleus": "²H of atom 153", "is": "a hydroxyl's H", "neighbours_(and_how_many_O_each_metal_has)": "nearest O at 0.997 and 1.66 Å; its O has Zn at 2.01 Å (4 O), In at 2.10 Å (5 O), In at 2.54 Å (6 O)", "C_Q_MHz": {"r²SCAN": 0.205, "LAK": 0.202, "HSE06": 0.206}, "η": {"r²SCAN": 0.05, "LAK": 0.05, "HSE06": 0.05}}, {"nucleus": "¹⁷O of atom 130", "is": "a hydroxyl's O", "neighbours_(and_how_many_O_each_metal_has)": "Zn at 2.01 Å (4 O), In at 2.10 Å (5 O), In at 2.54 Å (6 O); H at 0.997 Å", "from_the_defect_Å": 1.0, "in_the_perfect_film": "Zn at 1.98 Å (4 O), In at 2.10 Å (5 O), In at 2.13 Å (5 O), In at 2.40 Å (6 O)", "moved_from_there_Å": 0.17, "in_the_perfect_film_in_r²SCAN": {"C_Q_MHz": -0.96, "η": 0.19}, "C_Q_MHz": {"r²SCAN": -4.49, "LAK": -4.7, "HSE06": -4.58}, "η": {"r²SCAN": 0.52, "LAK": 0.46, "HSE06": 0.51}}, {"nucleus": "¹¹⁵In of atom 4", "is": "the most changed metal within 4 Å", "neighbours": "O at 2.05, 2.17, 2.19, 2.27 and 2.29 Å; nearest metal Zn at 2.96 Å", "from_the_defect_Å": 3.04, "in_the_perfect_film": "O at 2.01, 2.10, 2.13, 2.25 and 2.27 Å; nearest metal Zn at 3.03 Å", "moved_from_there_Å": 1.51, "in_the_perfect_film_in_r²SCAN": {"C_Q_MHz": -252, "η": 0.23}, "C_Q_MHz": {"r²SCAN": 191, "LAK": 188, "HSE06": 202}, "η": {"r²SCAN": 1.0, "LAK": 1.0, "HSE06": 1.0}}], "other_atoms_within_4_Å": {"columns": "the atom (and its neighbours), its distance from the defect in Å, C_Q in MHz in the perfect film in r²SCAN, the same here in r²SCAN, LAK and HSE06, and η here in r²SCAN", "rows": ["O 127 (InZn2, was In2Zn2) 1.66 3.75 3.79 3.68 3.86 0.50", "Zn 31 (4 O) 2.34 9.7 11.3 11.7 11.7 0.90", "Zn 20 (4 O) 2.48 -20.0 -20.1 -20.4 -20.8 0.75", "O 147 (InZn2) 2.76 5.16 4.33 4.05 4.52 0.57", "In 5 (6 O) 2.76 65 30 30 29 0.47", "In 7 (5 O) 2.84 179 -191 -190 199 0.99", "O 123 (In3Zn) 2.92 4.30 -3.16 -3.02 -3.37 0.68", "O 82 (Zn4) 2.96 2.71 -2.66 -2.56 -2.76 0.71", "In 11 (6 O) 3.00 285 272 270 285 0.56", "Zn 68 (4 O) 3.08 33.9 34.8 35.6 35.3 0.95", "O 122 (In2Zn2) 3.10 -2.53 3.41 3.21 3.59 0.42", "O 84 (In4) 3.11 -2.22 -2.01 -1.88 -2.11 0.11", "O 146 (In2Zn2) 3.32 1.66 1.58 1.51 1.63 0.11", "O 136 (In2Zn2) 3.44 1.25 1.42 1.41 -1.39 0.95", "Zn 66 (5 O) 3.51 10.8 7.4 7.6 7.3 0.84", "O 72 (Zn4, was Zn3) 3.65 2.87 2.32 2.15 2.45 0.27", "O 94 (In2Zn2, was In2Zn) 3.65 3.49 3.49 3.28 3.65 0.39", "O 114 (Zn4) 3.73 1.59 1.59 1.58 1.64 0.78", "Zn 38 (4 O) 3.86 35.9 40.3 41.0 40.7 0.38"]}, "run_times": ["r²SCAN ground state, with core levels and field gradients, in VASP, 2 runs (153 to 154 atoms): 464 to 557 s each on 16 vCPUs (AMD EPYC).", "LAK ground state, with core levels and field gradients, in VASP (154 atoms): 560 s on 16 vCPUs (Intel Xeon).", "HSE06 ground state, with core levels and field gradients, in VASP (154 atoms): 2,377 s on 16 vCPUs (AMD EPYC)."]}